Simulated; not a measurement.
{"formula": "LaCuHf2N4", "space_group": "Cmcm", "property": "self-trapping of a carrier as a small polaron", "of": {"carrier": "hole"}, "method": {"name": "r²SCAN supercell at one k-point, searched from several distortions in PBEsol, with the carrier's self-interaction avoided by taking its energy from an orbital of the distorted, neutral cell and its forces from a run with a twentieth of it", "program": "VASP 6.6.1, with our DFT code for the permittivities", "known_error": "In 34 cases in oxides and halides, of which only three were free holes, it agreed with measurement on whether a carrier traps itself."}, "notes": ["A starting distortion around a single atom was calculated for N and Cu, and for no other element.", "Only a few of the crystal's bonds and sites were distorted, so a trap elsewhere isn't ruled out.", "The values leave out spin–orbit coupling."], "caution": "The crystal's structure or ground state is in some doubt; see the notes after the results.", "values": {"trapping_energy_eV": 0.0}, "structure": {"cell": {"a": 3.302, "b": 10.955, "c": 11.208}, "sites": [["La", "4c", 0, 0.1028, 0.25], ["Cu", "4c", 0, 0.8375, 0.25], ["Hf", "8f", 0, 0.3657, 0.0556], ["N", "4a", 0, 0, 0], ["N", "4c", 0, 0.4417, 0.25], ["N", "8f", 0, 0.2634, 0.6051]], "relaxed_in": "r²SCAN", "starting_structure": "a calculated one from the Alexandria database"}, "ground_state": {"method": "r²SCAN", "program": "our DFT code", "energy_above_hull_meV_per_atom": 38, "magnetic_order": "none"}, "notes_on_the_results": {"notes": ["The supercell has 80 atoms, and its images lie 9.9 Å apart. In that cell, at one mean-value k-point, away from Γ, VASP relaxed four starting distortions with PBEsol, in which none bound the hole, and then the likeliest of them with r²SCAN. In r²SCAN, at that k-point, the undistorted cell's highest filled orbital is 45% on N, 45% on Cu and 6% on La, counting only what lies within spheres about the atoms.", "No self-trapped hole was found. From the likeliest starting structure it spread too far to count as localised in both functionals, even when the forces that it exerts on the atoms were artificially increased. So the trapping energy is given as 0. A large polaron, wider than the cell, isn't ruled out.", "The remaining notes are on the crystal's structure and ground state.", "In r²SCAN, a gap as narrow as this crystal's is often half the real one, or less."]}, "run_times": {"this_property": ["Our DFT code, r²SCAN single point (16 atoms, 48 k-points): 12 s on 4 vCPUs (AMD EPYC).", "Our DFT code, r²SCAN DFPT permittivity and Born charges with their ground state (16 atoms, 40 k-points): 3.6 min on 16 vCPUs (AMD EPYC).", "Our DFT code, r²SCAN DFPT Γ-point phonons with their ground state (16 atoms, 40 k-points): 23 min on 16 vCPUs (AMD EPYC).", "pydefect, finite-size charge corrections, 2 runs: 3 s each on 4 vCPUs (Intel Xeon)."]}}